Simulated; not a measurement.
{"formula": "La7Ga3", "space_group": "P6_3mc", "property": "magnetic ground state among collinear orders", "method": {"name": "r²SCAN", "program": "dft", "known_error": "On metals with no moment on V to Ni or in an f shell in our tests, it told rightly whether a magnet has a net moment or is an antiferromagnet in 4 of 7, gave moments to 7 of 18 that have no magnetic order, and made weak magnets' moments several times too large. Its competing phases and elements may have used any of our builds. Put on one zero, their energies agreed within 0.13 meV per atom in nine of ten, but about one magnetic run in fifty ended in another state."}, "notes": ["The moments are spins alone, and a site's is that within a sphere whose radius is about 0.4 of its atom's shortest bond.", "A label such as La1 counts that element's sites, in the structure's order."], "caution": "Some of these results are doubtful; see the notes after them.", "values": {"magnetic_order": "antiferromagnetic", "kind_of_order_is_decided_in_this_method": true, "net_moment_μB_per_formula_unit": 0.0, "site_moments_μB": {"La1": [0.28, -0.28], "La2": [0.1, -0.1], "La3": [0.15, -0.15]}, "list_of_orders": [{"order": "the ground state's order (spins opposed in all of the La3–La3 pairs at 3.50 Å, none of the La1–La3 pairs at 3.82 Å and all at 3.84 Å)", "energy_meV_per_magnetic_atom": -9.7}, {"order": "weak moments (no moment on La)", "energy_meV_per_magnetic_atom": 0}, {"order": "spins opposed in half of the La3–La3 pairs at 3.50 Å, none of the La1–La3 pairs at 3.82 Å and none at 3.84 Å (0.2 μB on only 1/8 of the La)", "energy_meV_per_magnetic_atom": 5.7}]}, "structure": {"cell": {"a": 10.763, "c": 6.546}, "sites": [["La", "2b", "1/3", "2/3", 0], ["La", "6c", 0.1258, 0.8742, 0.209], ["La", "6c", 0.4611, 0.5389, 0.4554], ["Ga", "6c", 0.189, 0.811, 0.7503]], "relaxed_in": "r²SCAN", "starting_structure": "a calculated one from the Alexandria database"}, "ground_state": {"method": "r²SCAN", "program": "dft", "energy_above_hull_meV_per_atom": 31}, "notes_on_the_results": {"notes": ["By their coarse meshes of k-points, the list's energies can be several meV off.", "Spins are opposed in all of the La3–La3 pairs at 3.58 Å and in none of the La1–La3 pairs at 3.82 Å. Only some starts reach its moments, and DFT often gives such a metal moments that the real one lacks, so this one's may not be real.", "This is the lowest state found from 30 collinear starts. The list's distances and energies, per magnetic atom, are from rougher runs with fewer k-points, on the structure relaxed from parallel spins. With the two compared states relaxed and with the full k-points, this state lies 19.5 meV per magnetic atom below the state with weak moments. The list leaves out further states, from +15.2 up. The atoms that count as magnetic here are 4/7 of the La."]}}